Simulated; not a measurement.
{"formula": "MgCd2Te3", "space_group": "Cc", "property": "spin–orbit splittings at the band edges", "method": {"name": "r²SCAN with spin–orbit coupling", "program": "dft", "known_error": "In our tests on 11 semiconductors with no atom heavier than tellurium, r²SCAN's split-off energies were typically 5% under the measured ones (in Carrier and Wei, arXiv:cond-mat/0403409), while its gaps are usually too narrow, and its spin splittings have had only one test against measurement (Sakano et al., arXiv:1205.3005)."}, "notes": ["The bands, and so the gap, were made self-consistent with spin–orbit coupling, with no atom moved.", "The remaining notes are on the crystal's structure and ground state.", "The gap in r²SCAN+rVV10 is typically 20 to 30% too narrow, by our tests.", "With spin–orbit coupling a gap in r²SCAN+rVV10 is usually too narrow, so it needn't be nearer the real one than the gap without."], "values": {"r²SCAN_gap_without_the_coupling_eV": 1.84, "r²SCAN_gap_with_the_coupling_eV": 1.58, "valence_top_at": "Γ", "conduction_bottom_at": "Γ", "valence_spin_splitting_meV": 0, "valence_spin_splitting_coefficient_α_eV_Å": 0.05, "conduction_spin_splitting_meV": 0, "conduction_spin_splitting_coefficient_α_eV_Å": "under 0.05"}, "structure": {"cell": {"a": 7.946, "b": 13.766, "c": 7.953, "beta": 109.47}, "sites": [["Mg", "4a", 0, 0.0829, 0], ["Cd", "4a", 0.0007, 0.2493, 0.5018], ["Cd", "4a", 0.0013, 0.4166, 0.0012], ["Te", "4a", 0.3715, 0.0836, 0.1244], ["Te", "4a", 0.3776, 0.2522, 0.6251], ["Te", "4a", 0.3784, 0.4189, 0.1291]], "relaxed_in": "r²SCAN+rVV10", "starting_structure": "a calculated one from the Alexandria database"}, "ground_state": {"method": "r²SCAN+rVV10", "program": "dft", "energy_above_hull_meV_per_atom": 2, "magnetic_order": "none"}, "notes_on_the_results": {"notes": ["Without the coupling, the valence edge at Γ has three levels within 8.8 meV. With it, the second pair of levels there lies 4.6 meV lower than the first, and the third 657 meV lower. The closest fit to one threefold level has a split-off energy of 654 meV. That doesn't count as a value, since without the coupling another level lies 631 meV lower, and the coupling here may be strong enough to mingle the two.", "Without the coupling, the conduction edge isn't a threefold level that lies clear of the other bands, so it gets no split-off energy.", "Spins at the valence edge: the band's two branches lie within 1 meV of each other. Near Γ they part by 2αk, with a linear coefficient α of 0.05 eV Å along [1 0 −1], under 0.05 along [0 1 0], and next to nothing at right angles to both. The spins keep mostly to one axis, along [0 1 0]. Their component along it makes up 93% of their squared length, with each direction of k weighted by its splitting squared. But the spin–orbit field that splits the branches keeps less to one axis than the spins do, since they follow it more fully along some axes than along others. The field's share, which is the largest α² over the sum of α² along α's three principal axes, is 64%, and counts as the overall share. Rashba's pattern makes up 60% of the spins' squared length, with the same weights.", "Spins at the conduction edge: the band's two branches lie within 1 meV of each other. Near Γ they have no splitting that is linear in k, or one with a coefficient under 0.05 eV Å. The fit gives about 0.029, which is too small to be resolved here."]}, "run_times": {"this_property": ["r²SCAN single point, 2 runs (12 atoms): 16 s (3×3×3 k-mesh) and 43 s (96 k-points) on 4 vCPUs (Intel Xeon 6975P-C).", "r²SCAN single point with band energies, 2 runs (12 atoms, 3×3×3 k-mesh): 18 s (bands at 5 k-points) and 40 s (bands at 80 k-points) on 4 vCPUs.", "r²SCAN+SOC single point with band energies (12 atoms, 3×3×3 k-mesh, with a search for the band edges over many further k-points): 94 s on 16 vCPUs (AMD EPYC).", "Together these used 33 vCPU-minutes."]}}